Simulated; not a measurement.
{"material": "amorphous Al₂O₃ on Si", "family": "amorphous insulators on silicon, germanium and other cubic channels", "design": {"channel": "Si", "host": "Al", "guest": null, "share": 0.2, "nitrogen": 0}, "what": "one periodic stack of amorphous Al₂O₃ and Si(001), with two interfaces", "formula": "Al54O97Si88", "method": "A stack is periodic, with two abrupt interfaces on Si(001), and has no native oxide, interlayer, hydrogen or fixed charge. The insulator has just enough extra anions to take the electrons of the faces' cut bonds. The insulator was melted and quenched between the faces by the learned potential PET-MAD, with every mass set to 25 u, under restraints that keep the channel whole, its back bonds free of anions, the anions apart and the film unpolarised. Then r²SCAN relaxed it for up to about eight steps at one k-point, with the channel's inner planes held, and lined up the two sides by the potentials at their atoms. The insulator's edges are medians over 6 cells of the glass alone, which PET-MAD quenched and r²SCAN relaxed. They are from PBE0 with 1/ε∞ of exact exchange, in one snapshot of PET-MAD's zero-point and 300 K vibrations. The channel's edges are HSE06's at r²SCAN's lattice, with the valence edge raised as spin–orbit coupling raises r²SCAN's. The code is our DFT code, but for the channel's lattice and spin–orbit shift and the glass's ε∞, which are VASP's.", "check_against_measurements": {"summary": "This method failed its check, against internal photoemission from one group on 12 channels and photoemission from seven groups on silicon. Between channels, a change in the insulator's conduction edge over the channel's valence edge was 0.68 eV off (root mean square), where 0.5 was allowed and predicting no change gives 0.70. A change of insulator was 0.69 eV off for electrons, against 0.64, and 0.87 for holes, against 0.92. Without silica, both were about twice as far off as predicting no change. Against internal photoemission, the conduction edges of insulators other than silica lay 0.5 eV too low on silicon, on average, and 0.5 eV too high on germanium. Barriers for holes were 0.7 eV too high on average, and Al₂O₃'s and HfO₂'s on silicon 0.9 to 2.3 eV too high. Nine of the alloy channels weren't compared, SiGe among them. The channel's gap, which the barrier for electrons subtracts, is unchecked, as are the density, the permittivity and the bonds.", "properties": {}}, "caveats": ["The potential feels no long-range field, and it sets where the ions near the interface end up, and so the interface's dipole. Melting eight pairs again in r²SCAN moved their mean barriers by up to 0.7 eV, and the standard errors leave that out.", "A stack has a gap if r²SCAN gives it over 0.3 eV at its one k-point. The others are averaged in, and the mean is unsound if they are the majority.", "By our own rule, a cell is partly crystallised if its cations' strongest Bragg peak is over half a perfect crystal's. Glassy ones have 0.15 to 0.4 of it, and some lie between.", "The hybrid's gaps of these glasses can miss those of real films by about 2 eV either way. Silica's is 9.9 eV against a measured 8.9 (Afanas'ev and Stesmans, 2000)."], "why_null": "On silicon, melts by this potential put the conduction edges of Al₂O₃, AlN and ZrO₂ 0.9 to 1.7 eV below those from internal photoemission, so such melts' barriers are left null where the cations are mostly Al or mostly Zr.", "against_photoemission": "In this design's mean, the insulator's conduction edge over the channel's valence edge is 1.12 eV below the median of 4 series of measurements (whose values span 0.6 eV), and the barrier for holes is 1.76 eV above the median of 6 series of measurements (whose values span 1.0 eV).", "this_stack": {"electron_barrier_ev": null, "hole_barrier_ev": null, "r2scan_gap_at_one_k_point_ev": 0.408}, "mean_of_all_stacks": {"electron_barrier_ev": null, "hole_barrier_ev": null, "percent_with_a_gap": 90.0}, "partly_crystallised": false, "strongest_bragg_peak_of_the_cations": 0.203, "mean_atom_of_the_channel_faces": {"bonds_to_insulator_anions": 2.0, "bonds_to_insulator_cations": 0.0, "bonds_along_the_face": 0.0, "share_with_under_four_bonds": 0.0}, "largest_force_left_ev_angstrom": 0.271, "quench_ps": 13.8, "structure_from_learned_potential": {"lattice_angstrom": [[10.88, 0.0, 0.0], [0.0, 10.88, 0.0], [0.0, 0.0, 32.179]], "sites_fractional": [["Si", 0.9716, 0.978, 0.4165], ["Si", 0.2644, 0.2734, 0.4252], ["Si", 0.0159, 0.5369, 0.4203], ["Si", 0.2314, 0.7321, 0.4226], ["Si", 0.511, 0.0466, 0.4283], ["Si", 0.743, 0.232, 0.4282], ["Si", 0.4668, 0.4823, 0.4197], ["Si", 0.7787, 0.7654, 0.4227], ["Si", 0.1189, 0.3778, 0.3832], ["Si", 0.3724, 0.1348, 0.3807], ["Si", 0.1261, 0.8746, 0.3799], ["Si", 0.3652, 0.6232, 0.3777], ["Si", 0.6296, 0.3775, 0.385], ["Si", 0.8657, 0.1246, 0.3786], ["Si", 0.6147, 0.8773, 0.3886], ["Si", 0.8779, 0.6338, 0.3758], ["Si", 0.9984, 0.2499, 0.3394], ["Si", 0.252, 0.0024, 0.3391], ["Si", 0.0048, 0.7551, 0.3356], ["Si", 0.2432, 0.4954, 0.3373], ["Si", 0.5047, 0.2548, 0.3391], ["Si", 0.7396, 0.9948, 0.3395], ["Si", 0.4998, 0.7519, 0.3406], ["Si", 0.7488, 0.4996, 0.3391], ["Si", 0.125, 0.125, 0.2958], ["Si", 0.375, 0.375, 0.2958], ["Si", 0.125, 0.625, 0.2958], ["Si", 0.375, 0.875, 0.2958], ["Si", 0.625, 0.125, 0.2958], ["Si", 0.875, 0.375, 0.2958], ["Si", 0.625, 0.625, 0.2958], ["Si", 0.875, 0.875, 0.2958], ["Si", 0.0, 0.0, 0.2536], ["Si", 0.25, 0.25, 0.2536], ["Si", 0.0, 0.5, 0.2536], ["Si", 0.25, 0.75, 0.2536], ["Si", 0.5, 0.0, 0.2536], ["Si", 0.75, 0.25, 0.2536], ["Si", 0.5, 0.5, 0.2536], ["Si", 0.75, 0.75, 0.2536], ["Si", 0.125, 0.375, 0.2113], ["Si", 0.375, 0.125, 0.2113], ["Si", 0.125, 0.875, 0.2113], ["Si", 0.375, 0.625, 0.2113], ["Si", 0.625, 0.375, 0.2113], ["Si", 0.875, 0.125, 0.2113], ["Si", 0.625, 0.875, 0.2113], ["Si", 0.875, 0.625, 0.2113], ["Si", 0.0, 0.25, 0.169], ["Si", 0.25, 0.0, 0.169], ["Si", 0.0, 0.75, 0.169], ["Si", 0.25, 0.5, 0.169], ["Si", 0.5, 0.25, 0.169], ["Si", 0.75, 0.0, 0.169], ["Si", 0.5, 0.75, 0.169], ["Si", 0.75, 0.5, 0.169], ["Si", 0.125, 0.125, 0.1268], ["Si", 0.375, 0.375, 0.1268], ["Si", 0.125, 0.625, 0.1268], ["Si", 0.375, 0.875, 0.1268], ["Si", 0.625, 0.125, 0.1268], ["Si", 0.875, 0.375, 0.1268], ["Si", 0.625, 0.625, 0.1268], ["Si", 0.875, 0.875, 0.1268], ["Si", 0.0013, 0.9992, 0.083], ["Si", 0.2506, 0.2506, 0.0825], ["Si", 0.0051, 0.4973, 0.0825], ["Si", 0.2493, 0.7517, 0.0861], ["Si", 0.5014, 0.9987, 0.0866], ["Si", 0.751, 0.249, 0.0833], ["Si", 0.5033, 0.498, 0.0829], ["Si", 0.7545, 0.7455, 0.0829], ["Si", 0.1282, 0.3712, 0.0366], ["Si", 0.3873, 0.1275, 0.0435], ["Si", 0.1352, 0.8786, 0.0417], ["Si", 0.372, 0.6271, 0.0446], ["Si", 0.6327, 0.3775, 0.0388], ["Si", 0.8736, 0.1201, 0.0399], ["Si", 0.6185, 0.8693, 0.0446], ["Si", 0.8876, 0.6279, 0.0387], ["Si", 0.9781, 0.2599, 0.9954], ["Si", 0.2856, 0.9859, 0.0018], ["Si", 0.0385, 0.7371, 0.9969], ["Si", 0.2403, 0.5263, 0.9984], ["Si", 0.528, 0.2276, 0.998], ["Si", 0.72, 0.0086, 0.0023], ["Si", 0.4742, 0.7665, 0.0011], ["Si", 0.7852, 0.4799, 0.9974], ["O", 0.0782, 0.0563, 0.6866], ["O", 0.3791, 0.8757, 0.9855], ["O", 0.6294, 0.1205, 0.9871], ["O", 0.8803, 0.9487, 0.7389], ["O", 0.6869, 0.3552, 0.6721], ["Al", 0.6512, 0.7138, 0.8404], ["Al", 0.1702, 0.1839, 0.7846], ["O", 0.4403, 0.4277, 0.6609], ["O", 0.024, 0.4072, 0.6105], ["Al", 0.6655, 0.4792, 0.6359], ["O", 0.2159, 0.2211, 0.4696], ["O", 0.8795, 0.369, 0.9837], ["O", 0.025, 0.058, 0.4533], ["Al", 0.0578, 0.7594, 0.8145], ["O", 0.0197, 0.1926, 0.9524], ["O", 0.7432, 0.7125, 0.7418], ["Al", 0.4842, 0.436, 0.7574], ["O", 0.9466, 0.1394, 0.6083], ["Al", 0.17, 0.4239, 0.6358], ["O", 0.5833, 0.5508, 0.739], ["O", 0.2025, 0.3278, 0.8088], ["O", 0.2606, 0.076, 0.8079], ["O", 0.3389, 0.4838, 0.7387], ["Al", 0.6612, 0.9922, 0.6689], ["O", 0.0086, 0.8072, 0.9539], ["Al", 0.4611, 0.2559, 0.9008], ["O", 0.1281, 0.4696, 0.8745], ["Al", 0.3584, 0.744, 0.8397], ["Al", 0.355, 0.5511, 0.6882], ["Al", 0.8321, 0.0255, 0.6111], ["Al", 0.0653, 0.6852, 0.6466], ["O", 0.8771, 0.8729, 0.4359], ["Al", 0.9414, 0.5227, 0.5788], ["O", 0.3729, 0.3741, 0.4364], ["O", 0.588, 0.1125, 0.6962], ["Al", 0.5857, 0.1133, 0.8503], ["Al", 0.1329, 0.1126, 0.9276], ["O", 0.8085, 0.0885, 0.8144], ["O", 0.672, 0.9926, 0.8713], ["O", 0.1415, 0.9982, 0.5262], ["O", 0.364, 0.3769, 0.8836], ["O", 0.7003, 0.5565, 0.8235], ["O", 0.2228, 0.2464, 0.7363], ["O", 0.9963, 0.1764, 0.5294], ["O", 0.0227, 0.1646, 0.7608], ["Al", 0.3962, 0.9867, 0.7946], ["O", 0.5032, 0.7126, 0.823], ["O", 0.2959, 0.7895, 0.4634], ["O", 0.3292, 0.9302, 0.664], ["Al", 0.6026, 0.695, 0.7073], ["O", 0.5358, 0.0883, 0.7953], ["O", 0.6734, 0.6224, 0.6638], ["O", 0.7364, 0.2656, 0.5601], ["Al", 0.6342, 0.391, 0.5446], ["O", 0.3967, 0.9072, 0.7498], ["O", 0.9043, 0.9419, 0.5707], ["O", 0.3174, 0.6341, 0.5349], ["Al", 0.8276, 0.9506, 0.8395], ["O", 0.4775, 0.2702, 0.9531], ["Al", 0.5923, 0.4361, 0.8496], ["Al", 0.1097, 0.1217, 0.4913], ["O", 0.8891, 0.6551, 0.5442], ["Al", 0.3876, 0.5207, 0.9105], ["Al", 0.8462, 0.556, 0.5012], ["Al", 0.8678, 0.275, 0.5227], ["O", 0.6784, 0.0658, 0.6182], ["O", 0.2069, 0.5667, 0.6623], ["Al", 0.5581, 0.8853, 0.5476], ["O", 0.6009, 0.2745, 0.8684], ["Al", 0.852, 0.811, 0.7714], ["Al", 0.4499, 0.1414, 0.5185], ["O", 0.0941, 0.6185, 0.5937], ["O", 0.1252, 0.6313, 0.4361], ["Al", 0.4363, 0.374, 0.605], ["Al", 0.8409, 0.7879, 0.5717], ["Al", 0.032, 0.0481, 0.5657], ["O", 0.3191, 0.6494, 0.8847], ["O", 0.6841, 0.7439, 0.8944], ["O", 0.6315, 0.1336, 0.4366], ["O", 0.9338, 0.5049, 0.4601], ["O", 0.1341, 0.6258, 0.984], ["Al", 0.2763, 0.0437, 0.8646], ["Al", 0.5397, 0.2725, 0.6765], ["Al", 0.368, 0.7642, 0.5099], ["Al", 0.6073, 0.168, 0.581], ["O", 0.9327, 0.272, 0.6871], ["O", 0.4999, 0.409, 0.808], ["Al", 0.6098, 0.6385, 0.488], ["Al", 0.1801, 0.9622, 0.6547], ["O", 0.8273, 0.961, 0.6617], ["Al", 0.7182, 0.5659, 0.7684], ["Al", 0.9923, 0.268, 0.6355], ["O", 0.5221, 0.6954, 0.9598], ["Al", 0.9686, 0.5602, 0.7364], ["O", 0.32, 0.4943, 0.9576], ["O", 0.746, 0.9264, 0.9616], ["O", 0.2095, 0.6954, 0.817], ["O", 0.4336, 0.6918, 0.6949], ["O", 0.968, 0.6848, 0.7726], ["Al", 0.0274, 0.8565, 0.9039], ["Al", 0.597, 0.1619, 0.7498], ["Al", 0.8008, 0.3295, 0.7123], ["O", 0.5028, 0.5636, 0.4598], ["Al", 0.7331, 0.8964, 0.9106], ["O", 0.3822, 0.8794, 0.551], ["Al", 0.2333, 0.5724, 0.5712], ["O", 0.9577, 0.6147, 0.684], ["O", 0.9078, 0.4289, 0.5353], ["O", 0.7409, 0.5433, 0.9546], ["O", 0.2427, 0.0648, 0.962], ["Al", 0.2699, 0.9947, 0.5604], ["O", 0.5172, 0.295, 0.732], ["O", 0.3563, 0.9063, 0.8424], ["O", 0.512, 0.2846, 0.541], ["O", 0.4313, 0.1137, 0.8753], ["O", 0.5084, 0.2359, 0.6223], ["O", 0.7985, 0.2679, 0.4737], ["O", 0.814, 0.5138, 0.6157], ["O", 0.6855, 0.5152, 0.515], ["O", 0.4421, 0.0523, 0.4732], ["Al", 0.9622, 0.941, 0.6916], ["Al", 0.2144, 0.3424, 0.8643], ["Al", 0.6329, 0.6275, 0.9296], ["O", 0.8279, 0.4686, 0.742], ["O", 0.1465, 0.278, 0.6581], ["O", 0.1579, 0.9969, 0.6022], ["O", 0.2842, 0.4338, 0.5945], ["O", 0.0835, 0.4588, 0.7404], ["O", 0.9667, 0.8905, 0.809], ["Al", 0.1663, 0.6176, 0.8686], ["O", 0.8837, 0.9154, 0.8893], ["O", 0.5876, 0.8605, 0.6891], ["Al", 0.8762, 0.0996, 0.7672], ["O", 0.5494, 0.5259, 0.8951], ["O", 0.0478, 0.7282, 0.8699], ["Al", 0.8287, 0.6382, 0.6515], ["O", 0.0779, 0.8349, 0.6701], ["O", 0.5694, 0.0496, 0.5449], ["Al", 0.4199, 0.8597, 0.7], ["O", 0.7592, 0.2029, 0.745], ["O", 0.33, 0.1368, 0.553], ["O", 0.14, 0.9737, 0.8936], ["O", 0.9059, 0.7428, 0.6214], ["Al", 0.2151, 0.3992, 0.7586], ["O", 0.1974, 0.1903, 0.8834], ["O", 0.7526, 0.6846, 0.4668], ["O", 0.7505, 0.8193, 0.8151], ["O", 0.5721, 0.4602, 0.5916], ["O", 0.6858, 0.8247, 0.5735], ["Al", 0.0863, 0.2114, 0.7074], ["O", 0.5344, 0.7677, 0.5082]]}, "structure_after_r2scan": {"lattice_angstrom": [[10.88, 0.0, 0.0], [0.0, 10.88, 0.0], [0.0, 0.0, 32.179]], "sites_fractional": [["Si", 0.9715, 0.9748, 0.417], ["Si", 0.2651, 0.2735, 0.4243], ["Si", 0.0169, 0.5352, 0.4194], ["Si", 0.2318, 0.729, 0.4245], ["Si", 0.5096, 0.0406, 0.427], ["Si", 0.7366, 0.2286, 0.4271], ["Si", 0.466, 0.4812, 0.4201], ["Si", 0.7793, 0.7641, 0.4218], ["Si", 0.1191, 0.3768, 0.3829], ["Si", 0.372, 0.1327, 0.3808], ["Si", 0.1281, 0.8734, 0.3815], ["Si", 0.3653, 0.6231, 0.3786], ["Si", 0.6287, 0.3776, 0.3854], ["Si", 0.8655, 0.1227, 0.3795], ["Si", 0.6144, 0.8745, 0.3887], ["Si", 0.8786, 0.6329, 0.3755], ["Si", 0.9975, 0.2488, 0.3393], ["Si", 0.2509, 0.001, 0.339], ["Si", 0.0061, 0.7557, 0.3359], ["Si", 0.2436, 0.4959, 0.3373], ["Si", 0.504, 0.2542, 0.3391], ["Si", 0.7401, 0.9943, 0.3394], ["Si", 0.4989, 0.7505, 0.3403], ["Si", 0.7488, 0.499, 0.3389], ["Si", 0.125, 0.125, 0.2958], ["Si", 0.375, 0.375, 0.2958], ["Si", 0.125, 0.625, 0.2958], ["Si", 0.375, 0.875, 0.2958], ["Si", 0.625, 0.125, 0.2958], ["Si", 0.875, 0.375, 0.2958], ["Si", 0.625, 0.625, 0.2958], ["Si", 0.875, 0.875, 0.2958], ["Si", 0.0, 0.0, 0.2536], ["Si", 0.25, 0.25, 0.2536], ["Si", 0.0, 0.5, 0.2536], ["Si", 0.25, 0.75, 0.2536], ["Si", 0.5, 0.0, 0.2536], ["Si", 0.75, 0.25, 0.2536], ["Si", 0.5, 0.5, 0.2536], ["Si", 0.75, 0.75, 0.2536], ["Si", 0.125, 0.375, 0.2113], ["Si", 0.375, 0.125, 0.2113], ["Si", 0.125, 0.875, 0.2113], ["Si", 0.375, 0.625, 0.2113], ["Si", 0.625, 0.375, 0.2113], ["Si", 0.875, 0.125, 0.2113], ["Si", 0.625, 0.875, 0.2113], ["Si", 0.875, 0.625, 0.2113], ["Si", 0.0, 0.25, 0.169], ["Si", 0.25, 0.0, 0.169], ["Si", 0.0, 0.75, 0.169], ["Si", 0.25, 0.5, 0.169], ["Si", 0.5, 0.25, 0.169], ["Si", 0.75, 0.0, 0.169], ["Si", 0.5, 0.75, 0.169], ["Si", 0.75, 0.5, 0.169], ["Si", 0.125, 0.125, 0.1268], ["Si", 0.375, 0.375, 0.1268], ["Si", 0.125, 0.625, 0.1268], ["Si", 0.375, 0.875, 0.1268], ["Si", 0.625, 0.125, 0.1268], ["Si", 0.875, 0.375, 0.1268], ["Si", 0.625, 0.625, 0.1268], ["Si", 0.875, 0.875, 0.1268], ["Si", 0.0015, 0.9987, 0.0831], ["Si", 0.2508, 0.2498, 0.0828], ["Si", 0.0051, 0.4969, 0.0826], ["Si", 0.2498, 0.7512, 0.086], ["Si", 0.5015, 0.9981, 0.0864], ["Si", 0.7511, 0.2477, 0.0833], ["Si", 0.5037, 0.4971, 0.0833], ["Si", 0.7547, 0.7448, 0.0833], ["Si", 0.1273, 0.3691, 0.037], ["Si", 0.3849, 0.126, 0.0433], ["Si", 0.1339, 0.8776, 0.0415], ["Si", 0.3718, 0.6243, 0.0448], ["Si", 0.6309, 0.3756, 0.0388], ["Si", 0.8728, 0.1174, 0.0398], ["Si", 0.6183, 0.8665, 0.0447], ["Si", 0.8859, 0.6263, 0.0388], ["Si", 0.9776, 0.2578, 0.9963], ["Si", 0.2854, 0.9829, 0.0017], ["Si", 0.0376, 0.7338, 0.998], ["Si", 0.2383, 0.5235, 0.9995], ["Si", 0.5268, 0.2246, 0.9987], ["Si", 0.7184, 0.0065, 0.0027], ["Si", 0.4732, 0.7638, 0.0019], ["Si", 0.7847, 0.4765, 0.9982], ["O", 0.0783, 0.0396, 0.6881], ["O", 0.3795, 0.8732, 0.9857], ["O", 0.6279, 0.118, 0.9872], ["O", 0.8766, 0.9366, 0.7388], ["O", 0.6898, 0.3355, 0.6694], ["Al", 0.6474, 0.7026, 0.8407], ["Al", 0.1673, 0.1748, 0.7841], ["O", 0.475, 0.4261, 0.6647], ["O", 0.0189, 0.3914, 0.61], ["Al", 0.6258, 0.4623, 0.636], ["O", 0.2158, 0.2218, 0.4693], ["O", 0.88, 0.3671, 0.9838], ["O", 0.0233, 0.0475, 0.4561], ["Al", 0.0537, 0.7455, 0.8144], ["O", 0.0208, 0.1907, 0.9532], ["O", 0.7421, 0.6979, 0.7416], ["Al", 0.483, 0.421, 0.7564], ["O", 0.9414, 0.1209, 0.6083], ["Al", 0.1729, 0.3962, 0.6326], ["O", 0.5819, 0.538, 0.7399], ["O", 0.1996, 0.3201, 0.8073], ["O", 0.258, 0.0672, 0.8076], ["O", 0.3387, 0.4684, 0.737], ["Al", 0.6631, 0.9767, 0.6696], ["O", 0.0054, 0.8021, 0.9545], ["Al", 0.4573, 0.246, 0.9015], ["O", 0.1244, 0.4598, 0.8734], ["Al", 0.3548, 0.7331, 0.8397], ["Al", 0.367, 0.5336, 0.6863], ["Al", 0.8351, 0.9963, 0.6098], ["Al", 0.04, 0.6826, 0.642], ["O", 0.8765, 0.8703, 0.4368], ["Al", 0.9313, 0.5044, 0.5782], ["O", 0.373, 0.3727, 0.4373], ["O", 0.5846, 0.098, 0.6944], ["Al", 0.581, 0.1042, 0.8503], ["Al", 0.1306, 0.1073, 0.9278], ["O", 0.8066, 0.0767, 0.814], ["O", 0.6668, 0.9821, 0.8707], ["O", 0.1592, 0.0149, 0.528], ["O", 0.361, 0.368, 0.8836], ["O", 0.6973, 0.5449, 0.8238], ["O", 0.218, 0.2352, 0.7352], ["O", 0.992, 0.1689, 0.5297], ["O", 0.0199, 0.1522, 0.7606], ["Al", 0.3921, 0.9762, 0.7947], ["O", 0.4995, 0.7014, 0.8231], ["O", 0.2929, 0.7791, 0.4677], ["O", 0.3283, 0.9137, 0.6634], ["Al", 0.6007, 0.6807, 0.7077], ["O", 0.5327, 0.0773, 0.7949], ["O", 0.6614, 0.6072, 0.6628], ["O", 0.7304, 0.2582, 0.5586], ["Al", 0.6331, 0.389, 0.5425], ["O", 0.3935, 0.8995, 0.7493], ["O", 0.9241, 0.9222, 0.5706], ["O", 0.3199, 0.6488, 0.5475], ["Al", 0.8211, 0.9389, 0.8394], ["O", 0.4751, 0.2662, 0.9534], ["Al", 0.5873, 0.4257, 0.8498], ["Al", 0.1089, 0.1237, 0.4904], ["O", 0.8909, 0.6422, 0.5429], ["Al", 0.3849, 0.511, 0.9114], ["Al", 0.846, 0.5476, 0.4992], ["Al", 0.8635, 0.2655, 0.521], ["O", 0.6856, 0.0503, 0.6191], ["O", 0.2308, 0.5336, 0.6556], ["Al", 0.5639, 0.8878, 0.5462], ["O", 0.5966, 0.2645, 0.8684], ["Al", 0.8486, 0.7975, 0.7713], ["Al", 0.4638, 0.1392, 0.5139], ["O", 0.0897, 0.6055, 0.5955], ["O", 0.1244, 0.6288, 0.4372], ["Al", 0.4182, 0.3094, 0.5784], ["Al", 0.8457, 0.776, 0.5683], ["Al", 0.0373, 0.044, 0.5656], ["O", 0.316, 0.6389, 0.8847], ["O", 0.6801, 0.7353, 0.8943], ["O", 0.624, 0.1334, 0.4396], ["O", 0.9361, 0.4978, 0.4593], ["O", 0.1342, 0.6241, 0.9842], ["Al", 0.2716, 0.0338, 0.8648], ["Al", 0.5386, 0.2633, 0.674], ["Al", 0.3671, 0.7644, 0.5143], ["Al", 0.6239, 0.1542, 0.5839], ["O", 0.9311, 0.2565, 0.6871], ["O", 0.4984, 0.3975, 0.8074], ["Al", 0.6093, 0.6369, 0.4873], ["Al", 0.1806, 0.9521, 0.6548], ["O", 0.8274, 0.9391, 0.6614], ["Al", 0.7169, 0.5517, 0.7686], ["Al", 0.984, 0.2526, 0.6349], ["O", 0.5206, 0.6929, 0.9601], ["Al", 0.9636, 0.5473, 0.734], ["O", 0.3153, 0.488, 0.958], ["O", 0.7437, 0.9258, 0.9612], ["O", 0.206, 0.6851, 0.817], ["O", 0.4323, 0.6801, 0.6963], ["O", 0.9659, 0.6708, 0.7715], ["Al", 0.0226, 0.8485, 0.9043], ["Al", 0.5932, 0.1474, 0.7483], ["Al", 0.7968, 0.3151, 0.7108], ["O", 0.4989, 0.5615, 0.4611], ["Al", 0.7285, 0.8883, 0.911], ["O", 0.3916, 0.894, 0.5519], ["Al", 0.2408, 0.5636, 0.58], ["O", 0.9482, 0.6007, 0.681], ["O", 0.903, 0.4171, 0.5337], ["O", 0.7382, 0.5386, 0.9553], ["O", 0.2434, 0.0578, 0.9607], ["Al", 0.2823, 0.0106, 0.5631], ["O", 0.5156, 0.2803, 0.7308], ["O", 0.3513, 0.8956, 0.8421], ["O", 0.5056, 0.2935, 0.5287], ["O", 0.4271, 0.1039, 0.8753], ["O", 0.5083, 0.2219, 0.618], ["O", 0.7934, 0.2642, 0.4729], ["O", 0.7956, 0.4953, 0.6121], ["O", 0.6862, 0.514, 0.5143], ["O", 0.4395, 0.0394, 0.473], ["Al", 0.9605, 0.9273, 0.6919], ["Al", 0.2122, 0.3339, 0.8632], ["Al", 0.6291, 0.6205, 0.9303], ["O", 0.8247, 0.4538, 0.7412], ["O", 0.1413, 0.2543, 0.6557], ["O", 0.1667, 0.0036, 0.6032], ["O", 0.2796, 0.4038, 0.5887], ["O", 0.082, 0.449, 0.7366], ["O", 0.9617, 0.8749, 0.8086], ["Al", 0.1628, 0.6081, 0.8694], ["O", 0.8782, 0.9034, 0.8887], ["O", 0.5876, 0.8467, 0.6899], ["Al", 0.8729, 0.0881, 0.7668], ["O", 0.5462, 0.5169, 0.8954], ["O", 0.0455, 0.7195, 0.8702], ["Al", 0.8137, 0.6133, 0.6483], ["O", 0.0726, 0.8245, 0.6663], ["O", 0.5786, 0.0529, 0.5435], ["Al", 0.4193, 0.8463, 0.7001], ["O", 0.7557, 0.1893, 0.7441], ["O", 0.3529, 0.1556, 0.5571], ["O", 0.1344, 0.9668, 0.8934], ["O", 0.8904, 0.7254, 0.6195], ["Al", 0.2118, 0.3894, 0.7565], ["O", 0.1932, 0.1822, 0.8822], ["O", 0.7517, 0.6826, 0.4661], ["O", 0.7447, 0.808, 0.8142], ["O", 0.5513, 0.4369, 0.5872], ["O", 0.6977, 0.8372, 0.5717], ["Al", 0.0834, 0.197, 0.7066], ["O", 0.5346, 0.7637, 0.5109]]}, "definitions": "The barrier for holes is the channel's valence edge less the insulator's, and that for electrons is the insulator's conduction edge less the channel's. By our own rule, the glass's valence edge passes over one filled level for every 20 anions, which in oxides usually puts it 0.2 to 0.7 eV under the highest, and with nitrogen can put it further. Its conduction edge passes over up to as many empty levels that are spread over fewer than ten atoms.", "run_times": ["r²SCAN and HSE06 on the channel's crystal in our DFT code (8 atoms): 26 s on 16 vCPUs (Intel Xeon).", "melt, quench and vibrations of the glass with PET-MAD, 6 runs (125 atoms): 1,840 to 2,189 s each on 4 vCPUs (Intel Xeon).", "r²SCAN relaxation of the glass in our DFT code, 6 runs (125 atoms): 111 to 282 s each on 16 vCPUs (AMD EPYC, Intel Xeon).", "levels of the glass in our DFT code, once with HSE06 and twice with dielectric-dependent PBE0, 6 runs (125 atoms): 141 to 354 s each on 16 vCPUs (AMD EPYC, Intel Xeon).", "melt and quench of the insulator on the channel with PET-MAD, 10 runs (239 atoms): 743 to 2,150 s each on 16 vCPUs (AMD EPYC, Intel Xeon).", "r²SCAN relaxation of the stack in our DFT code, 10 runs (239 atoms): 76 to 174 s each on 16 vCPUs (AMD EPYC, Intel Xeon)."]}